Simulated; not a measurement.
{"formula": "Cu3Sn", "space_group": "Cmcm", "property": "electric field gradients and quadrupole couplings", "method": {"name": "r²SCAN", "program": "dft", "known_error": "In our tests on 74 crystals, 83 quadrupole couplings of various elements lay typically 10% from the measured ones, and within 25% four times in five, though small ones can be far off."}, "notes": ["Spin–orbit coupling is left out, which can move the gradients at and beside Sn. In our tests it moved some heavy elements' by next to nothing, and Bi's in Bi₂Se₃ by over half.", "The remaining notes are on the crystal's structure and ground state.", "r²SCAN puts grey tin, the reference for Sn, about 0.1 eV per atom too far below white tin, the metal (against the real difference in Mehl et al., arXiv:2010.07168). So a metal's formation energy can be about 0.1 eV too high for each Sn atom, as our fit to measured intermetallics also finds, with a wide scatter. That changes its energy above the hull only where elemental Sn is a competing phase."], "caution": "Some of these results are doubtful; see the notes after them.", "structure": {"cell": {"a": 5.465, "b": 38.391, "c": 4.28}, "sites": [["Cu", "4c", 0, 0.0376, 0.25], ["Cu", "4c", 0, 0.1617, 0.25], ["Cu", "4c", 0, 0.2872, 0.25], ["Cu", "4c", 0, 0.4131, 0.25], ["Cu", "8g", 0.2373, 0.9805, 0.25], ["Cu", "8g", 0.2441, 0.6055, 0.25], ["Cu", "8g", 0.2463, 0.7307, 0.25], ["Cu", "8g", 0.2484, 0.8557, 0.25], ["Sn", "4c", 0, 0.5426, 0.25], ["Sn", "4c", 0, 0.6681, 0.25], ["Sn", "4c", 0, 0.793, 0.25], ["Sn", "4c", 0, 0.9171, 0.25]], "relaxed_in": "r²SCAN", "starting_structure": "a measured one from the Crystallography Open Database"}, "values": {"sites": null}, "ground_state": {"method": "r²SCAN", "program": "dft", "energy_above_hull_meV_per_atom": 30, "magnetic_order": "none"}, "notes_on_the_results": {"notes": ["The gradients are for atoms at rest. Vzz is the tensor's principal value of largest size, in 10²¹ V/m², and η its asymmetry. C_Q is the size of eQVzz/h, for ⁶³Cu, which has spin 3/2 and Q = −220 mb (Stone, IAEA, INDC(NDS)-0833, 2021). A site's number counts its element's sites in the structure's order. None is given as a value, since a gradient at Cu didn't settle.", "At Cu1, Vzz = −0.71 along c and η = 0.14, so ⁶³Cu has C_Q = 3.78 MHz and its NQR line at 1.90 MHz. A coarser mesh of k-points changes it by 16%.", "At Cu2, Vzz = +0.63 along b and η = 0.83, so ⁶³Cu has C_Q = 3.36 MHz and its NQR line at 1.86 MHz. A coarser mesh of k-points changes it by 16%.", "At Cu3, Vzz = −0.56 along c and η = 0.59, so ⁶³Cu has C_Q = 2.98 MHz and its NQR line at 1.58 MHz. A coarser mesh of k-points changes it by 25%.", "The gradient at Cu4 didn't settle, since its Vzz of about −0.56 changes by 0.25 on a coarser mesh of k-points.", "At Cu5, Vzz = +0.78 towards a neighbouring Sn and η = 0.56, so ⁶³Cu has C_Q = 4.17 MHz and its NQR line at 2.19 MHz. A coarser mesh of k-points changes it by 19%.", "At Cu6, Vzz = +1.84 towards a neighbouring Sn and η = 0.28, so ⁶³Cu has C_Q = 9.76 MHz and its NQR line at 4.94 MHz. A coarser mesh of k-points changes it by 8%.", "At Cu7, Vzz = +1.81 towards a neighbouring Sn and η = 0.22, so ⁶³Cu has C_Q = 9.62 MHz and its NQR line at 4.85 MHz. A coarser mesh of k-points changes it by 8%.", "At Cu8, Vzz = +1.65 towards a neighbouring Sn and η = 0.19, so ⁶³Cu has C_Q = 8.80 MHz and its NQR line at 4.43 MHz. A coarser mesh of k-points changes it by 11%.", "By Löwdin's projections, Cu6's d orbitals hold 9.78 electrons, and dxy + dx²−y² − (dxz + dyz)/2 − dz² is 0.00, with z along the axis of Vzz; Cu7's d orbitals hold 9.78 electrons, and dxy + dx²−y² − (dxz + dyz)/2 − dz² is 0.00, with z along the axis of Vzz; Cu8's d orbitals hold 9.78 electrons, and dxy + dx²−y² − (dxz + dyz)/2 − dz² is +0.01, with z along the axis of Vzz. These counts move charge from anions to cations, so they compare only between sites with like neighbours, and to about 0.03 electron. A positive imbalance makes Vzz more positive, but uneven p orbitals, which aren't counted, often outweigh it.", "Vzz at other sites: Sn1 −1.32, Sn2 −1.04, Sn3 −0.67, Sn4 +0.75. Vzz at Sn2 is unsure, since it changes much with the k-points.", "At another element's site that isn't called unsure, a coarser mesh of k-points may change the gradient by up to a quarter, or by 0.04 × 10²¹ V/m² where it is small."]}, "run_times": {"this_property": ["r²SCAN single point with electric field gradients, 2 runs (32 atoms): 40 s (128 k-points) and 43 s (216 k-points) on 16 vCPUs (AMD EPYC).", "r²SCAN single point (32 atoms, 196 k-points): 61 s on 16 vCPUs (AMD EPYC).", "Together these used 38 vCPU-minutes."]}}